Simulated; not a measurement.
{"formula": "Zr2Ni2In", "space_group": "P4/mbm", "property": "plasma frequency and Fermi velocity", "method": {"name": "r²SCAN", "program": "The DFT code and BoltzTraP2 26.3.1", "known_error": "In our tests on 28 metals, its plasma frequencies missed the measured ones by 13% in the median and were mostly too high, most of all in the magnets Fe and FeSn, at 1.7 and 2.6 times the measured."}, "notes": ["BoltzTraP2 interpolated the bands from 1955 irreducible k-points. The sums over the Fermi surface are at 300 K, without spin–orbit coupling. The plasma frequency is Drude's, unscreened. All electrons are taken to have one mean free path λ, which isn't calculated. Correlations that make electrons heavier are left out."], "structure": {"cell": {"a": 7.178, "c": 3.323}, "sites": [["Zr", "4g", 0.1678, 0.6678, 0], ["Ni", "4h", 0.3752, 0.8752, 0.5], ["In", "2b", 0, 0, 0.5]], "relaxed_in": "r²SCAN", "starting_structure": "a calculated one from the Materials Project"}, "values": {"plasma_frequency_eV": 3.57, "rms_fermi_velocity_1e5_m_per_s": 3.83, "resistivity_times_mean_free_path_1e-16_ohm_m2": 15.6, "lowest_plasma_frequency_eV": 2.43, "highest_plasma_frequency_eV": 5.14, "resistivity_times_mean_free_path_along_best_axis_1e-16_ohm_m2": 8.08, "resistivity_times_mean_free_path_along_worst_axis_1e-16_ohm_m2": 29.3}, "ground_state": {"method": "r²SCAN", "program": "dft", "energy_above_hull_meV_per_atom": 0, "magnetic_order": "none"}, "notes_on_the_results": {"notes": ["The plasma frequency is 2.43 eV in the ab plane and 5.14 along c, with a root mean square of 3.57.", "The resistivity times λ is 29.3 × 10⁻¹⁶ Ω m² in the ab plane and 8.08 along c, with a harmonic mean of 15.6."]}, "run_times": {"this_property": ["r²SCAN single point with band energies (10 atoms, 252 k-points, bands at 60 k-points): 16 s on 4 vCPUs (AMD EPYC).", "r²SCAN single point with band energies, 9 runs (10 atoms, 252 k-points): from 11 s (bands at 130 k-points) to 39 s (bands at 977 k-points) on 16 vCPUs (AMD EPYC), summing to 3.3 min.", "BoltzTraP2, band interpolation and Boltzmann transport, 5 runs (10 atoms, 9 bands): from 3 s (60 irreducible k-points) to 63 s (1,955 irreducible k-points) on 4 vCPUs (AMD EPYC), summing to 86 s.", "Together these used 60 vCPU-minutes."]}}